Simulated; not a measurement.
{"material": "amorphous C₅₆H₃₃B₁₁ at 2.242 g/cm³", "family": "covalent amorphous films", "design": {"base": "C", "second": "H", "second_percent": 33, "third": "B", "third_percent": 11, "fourth": null, "fourth_percent": 0, "packing": 87}, "nominal_atomic_percent": {"B": 11.0, "C": 56.0, "H": 33.0}, "method": "One cell of this glass, which learned potentials quenched from the melt and DFT then relaxed. One cell's values scatter about the glass's. Springs hindered gas molecules from forming while it was hot, and where there is Si they also hinder any O from bonding to C or H. The density is an input. So fast a quench leaves far more dangling bonds than a real film has, and the composition may really crystallise or unmix. VASP then calculated the cells in r²SCAN+rVV10 at one k-point, without spin. A cell counts as relaxed if no force is over 0.15 eV/Å. A learned potential proposes how the ions follow a strain or a field, and directions in which it slides are pinned. That can leave one cell's modulus a fifth too high. The moduli are Voigt's averages, an upper bound. Neighbours are counted within 0.4 Å of the sum of their covalent radii but not across four-membered rings, and their means are over the atoms other than hydrogen. The mean bond length averages each kind of bond's median, and leaves out bonds to hydrogen. The formation energy is from the elements' crystals and molecules, whose runs had their own cutoff and k-meshes, with no correction. The electrons' responses are plain r²SCAN's. The spectrum is of independent electrons on a finer mesh, with the empty bands raised by HSE06's shift. The index is at 633 nm, from ε∞ in a finite field, with that spectrum's dispersion. A defect's absorption can pull a cell's index below √ε∞.", "check_against_measurements": {"summary": "Against measurements on deposited films, at their measured densities, this method's mean error, and its root-mean-square error in a change, were: Young's modulus 15% high and 31% (9 cases, and 4 with no value); index 31% high and 76% (10 cases, and 7 with no value); dielectric constant κ 4% low and 23% (13 cases, and 1 with no value). Over amorphous materials of all sorts, they were 1% high and 2% for 50 bond lengths, and 1% high and 13% for 53 coordination numbers. The index did no better than predicting no change. No formation energy or thermal conductivity was compared.", "properties": {"Young's modulus": {"bar": "missed, with an error in a change of 31%, against a bar of 22% and 143% for predicting no change", "least_change_taken_as_resolved": "37%"}, "dielectric constant κ": {"bar": "missed, with an error in a change of 23%, against a bar of 15% and 40% for predicting no change", "least_change_taken_as_resolved": "27%"}, "mean bond length": {"bar": "missed, with an error in a change of 2.7% among films, against a bar of 2% and 22% for predicting no change", "least_change_taken_as_resolved": "4%"}, "mean coordination number": {"bar": "missed, with an error in a change of 13% (15% among films), against a bar of 10% and 69% for predicting no change", "least_change_taken_as_resolved": "17%"}}, "failed": {"refractive index": "an error in a change of 76%, against a bar of 3.5% and 18% for predicting no change"}}, "atoms_in_the_cell": {"B": 14, "C": 72, "H": 42}, "density_g_per_cm3": 2.242, "youngs_modulus_gpa": 278.722, "mean_coordination": 3.64, "mean_bond_length_angstrom": 1.536, "formation_energy_ev_per_atom": 0.235, "pressure_gpa": 10.381, "bulk_modulus_gpa": 181.663, "shear_modulus_gpa": 112.001, "failures": [], "structure_from_the_learned_potential": {"cubic_cell_side_angstrom": 9.221, "positions_angstrom": {"B": [[5.237, 9.09, 3.091], [6.375, 1.549, 6.525], [4.36, 5.051, 1.063], [5.923, 8.359, 8.337], [0.419, 0.467, 2.375], [6.513, 3.344, 7.625], [2.775, 3.622, 1.017], [2.375, 5.193, 3.04], [8.552, 8.891, 4.24], [3.508, 5.945, 7.22], [3.965, 9.079, 5.311], [6.341, 6.922, 3.215], [1.322, 6.509, 8.566], [6.886, 5.259, 5.519]], "C": [[1.097, 2.229, 0.157], [0.933, 1.384, 8.35], [7.626, 3.377, 8.752], [0.621, 8.36, 1.472], [1.412, 3.214, 6.628], [9.191, 3.124, 6.792], [1.951, 5.665, 7.374], [7.619, 4.984, 4.217], [8.476, 3.879, 4.407], [2.265, 6.822, 0.524], [6.302, 3.009, 1.552], [6.722, 7.118, 8.732], [8.449, 4.092, 7.725], [5.79, 6.108, 8.716], [7.473, 1.808, 5.417], [6.907, 1.76, 1.699], [4.359, 6.555, 8.392], [2.094, 4.031, 7.693], [6.297, 0.526, 8.803], [5.741, 2.87, 3.922], [4.429, 5.399, 6.118], [1.494, 8.584, 6.014], [0.37, 6.79, 3.452], [2.761, 7.31, 4.156], [5.351, 2.444, 7.479], [0.614, 3.239, 2.3], [0.911, 1.881, 1.624], [6.614, 3.888, 0.455], [0.533, 7.394, 5.928], [1.618, 3.633, 9.106], [8.647, 7.588, 6.942], [3.712, 1.287, 5.901], [6.919, 0.399, 7.416], [5.06, 3.32, 5.119], [8.497, 7.598, 1.386], [6.144, 8.105, 2.23], [5.259, 8.608, 4.637], [7.341, 4.195, 6.587], [3.721, 6.434, 0.55], [2.01, 3.857, 2.459], [1.848, 7.543, 1.775], [2.672, 8.282, 5.102], [5.116, 1.508, 8.627], [8.435, 0.543, 5.559], [8.165, 3.192, 5.709], [3.883, 5.168, 3.633], [0.745, 0.79, 5.876], [4.853, 2.196, 6.141], [4.063, 0.689, 2.484], [4.08, 6.698, 3.739], [1.763, 6.705, 3.184], [5.377, 7.086, 4.441], [1.13, 5.962, 6.118], [0.108, 3.147, 3.649], [8.673, 6.387, 2.384], [4.639, 4.567, 2.524], [5.736, 4.927, 0.253], [7.272, 0.651, 0.749], [9.114, 7.169, 8.306], [7.399, 5.793, 2.988], [0.865, 1.844, 6.99], [5.518, 3.489, 2.667], [4.454, 7.989, 7.91], [8.085, 0.205, 2.933], [5.652, 6.234, 5.68], [7.474, 8.659, 1.793], [8.11, 7.162, 9.217], [7.973, 8.969, 6.777], [6.784, 1.98, 4.103], [4.012, 4.451, 5.009], [9.042, 7.42, 4.592], [7.247, 1.355, 2.974]], "H": [[8.966, 4.99, 8.026], [5.89, 6.914, 6.491], [4.952, 2.077, 0.31], [6.998, 5.162, 2.193], [1.204, 1.214, 4.994], [3.143, 0.524, 3.039], [1.698, 5.68, 5.238], [3.72, 4.2, 0.375], [3.37, 2.597, 1.031], [8.269, 0.816, 0.339], [5.888, 3.865, 5.593], [1.95, 1.672, 1.885], [3.082, 1.732, 5.123], [3.073, 1.241, 6.779], [0.84, 8.749, 0.493], [1.761, 3.275, 5.611], [0.634, 0.361, 8.481], [1.926, 8.569, 7.023], [2.633, 8.253, 2.001], [0.252, 5.33, 6.068], [0.527, 2.303, 4.166], [3.699, 8.609, 8.385], [4.277, 8.095, 6.834], [3.898, 0.466, 1.434], [4.18, 7.245, 1.11], [0.886, 4.367, 0.221], [3.161, 3.781, 7.648], [8.029, 7.008, 4.748], [3.046, 4.032, 5.24], [6.155, 8.975, 5.123], [2.537, 3.168, 3.126], [1.156, 0.391, 3.359], [8.102, 2.498, 9.126], [9.188, 5.639, 1.782], [4.236, 1.757, 2.533], [9.166, 3.825, 1.674], [7.84, 6.885, 6.682], [4.827, 4.7, 6.882], [4.178, 7.005, 2.695], [5.629, 7.805, 1.326], [2.321, 7.735, 9.057], [4.179, 0.986, 8.475]]}}, "structure_relaxed_by_dft": {"cubic_cell_side_angstrom": 9.221, "positions_angstrom": {"B": [[5.212, 9.096, 3.084], [6.574, 1.565, 6.639], [4.381, 5.064, 1.035], [5.881, 8.337, 8.469], [0.47, 0.467, 2.403], [6.477, 3.358, 7.622], [2.814, 3.621, 1.004], [2.384, 5.221, 3.019], [8.511, 8.863, 4.264], [3.488, 5.945, 7.224], [3.978, 9.088, 5.302], [6.36, 6.946, 3.223], [1.323, 6.495, 8.58], [6.883, 5.277, 5.515]], "C": [[1.131, 2.183, 0.163], [0.937, 1.356, 8.35], [7.639, 3.317, 8.732], [0.632, 8.359, 1.493], [1.406, 3.198, 6.618], [9.179, 3.106, 6.78], [1.939, 5.653, 7.383], [7.57, 4.951, 4.211], [8.457, 3.86, 4.396], [2.284, 6.84, 0.524], [6.279, 2.974, 1.532], [6.715, 7.093, 8.767], [8.443, 4.071, 7.714], [5.793, 6.088, 8.658], [7.476, 1.787, 5.43], [6.902, 1.759, 1.71], [4.351, 6.551, 8.365], [2.096, 4.012, 7.682], [6.306, 0.504, 8.838], [5.743, 2.9, 3.929], [4.411, 5.438, 6.106], [1.493, 8.576, 6.034], [0.374, 6.794, 3.463], [2.779, 7.332, 4.166], [5.339, 2.326, 7.377], [0.644, 3.241, 2.305], [0.961, 1.864, 1.644], [6.577, 3.823, 0.378], [0.534, 7.379, 5.939], [1.652, 3.601, 9.107], [8.647, 7.555, 6.954], [3.631, 1.327, 5.847], [7.029, 0.418, 7.488], [5.015, 3.359, 5.128], [8.508, 7.597, 1.409], [6.157, 8.14, 2.254], [5.272, 8.646, 4.628], [7.32, 4.218, 6.615], [3.746, 6.459, 0.543], [2.028, 3.883, 2.435], [1.857, 7.531, 1.788], [2.686, 8.268, 5.146], [5.109, 1.476, 8.606], [8.435, 0.508, 5.565], [8.143, 3.186, 5.71], [3.89, 5.201, 3.604], [0.738, 0.774, 5.876], [4.647, 2.304, 6.143], [4.041, 0.681, 2.465], [4.101, 6.73, 3.717], [1.776, 6.703, 3.204], [5.385, 7.106, 4.431], [1.128, 5.95, 6.115], [0.102, 3.126, 3.652], [8.675, 6.374, 2.396], [4.65, 4.581, 2.498], [5.71, 4.866, 0.154], [7.293, 0.655, 0.777], [9.118, 7.158, 8.327], [7.384, 5.804, 2.994], [0.846, 1.842, 6.984], [5.508, 3.485, 2.657], [4.457, 8.006, 7.944], [8.114, 0.222, 2.949], [5.654, 6.262, 5.675], [7.485, 8.678, 1.806], [8.12, 7.142, 0.026], [7.993, 8.937, 6.797], [6.765, 1.981, 4.125], [3.978, 4.502, 4.985], [9.036, 7.404, 4.601], [7.27, 1.386, 3.003]], "H": [[8.996, 4.937, 8.047], [5.887, 6.944, 6.487], [4.956, 2.132, 0.23], [6.935, 5.238, 2.165], [1.173, 1.185, 4.976], [3.101, 0.53, 3.001], [1.715, 5.688, 5.238], [3.641, 4.316, 0.302], [3.451, 2.623, 1.008], [8.286, 0.82, 0.359], [5.812, 3.849, 5.651], [2.008, 1.716, 1.919], [3.0, 1.709, 5.034], [3.004, 1.17, 6.728], [0.836, 8.72, 0.498], [1.731, 3.277, 5.59], [0.586, 0.341, 8.472], [1.912, 8.581, 7.054], [2.648, 8.229, 2.044], [0.249, 5.316, 6.054], [0.525, 2.284, 4.169], [3.659, 8.602, 8.393], [4.354, 8.147, 6.861], [3.872, 0.479, 1.404], [4.203, 7.29, 1.083], [0.892, 4.315, 0.203], [3.164, 3.761, 7.614], [8.046, 6.928, 4.768], [2.998, 4.099, 5.203], [6.188, 9.013, 5.084], [2.569, 3.192, 3.109], [1.206, 0.371, 3.381], [8.141, 2.475, 9.163], [9.203, 5.633, 1.79], [4.219, 1.755, 2.534], [9.172, 3.807, 1.681], [7.84, 6.852, 6.679], [4.827, 4.736, 6.859], [4.18, 7.058, 2.679], [5.64, 7.821, 1.352], [2.335, 7.773, 9.093], [4.164, 0.95, 8.519]]}}, "run_times": ["melt and quenches on learned NEPs in LAMMPS, and an anneal on PET-MAD-S 1.6, 6 runs (127 to 128 atoms): 8,748 to 10,839 s each on 4 vCPUs (AMD EPYC).", "r²SCAN+rVV10 relaxation in VASP, 6 runs (127 to 128 atoms): 325 to 955 s each on 16 vCPUs (AMD EPYC, Intel Xeon).", "r²SCAN response to a field in VASP, 2 runs (127 to 128 atoms): 880 to 1,232 s each on 16 vCPUs (AMD EPYC).", "r²SCAN+rVV10 force constants in VASP, 2 runs (127 to 128 atoms): 627 to 876 s each on 16 vCPUs (AMD EPYC).", "r²SCAN+rVV10 elastic constants in VASP, 6 runs (127 to 128 atoms): 500 to 1,356 s each on 16 vCPUs (AMD EPYC, Intel Xeon).", "HSE06 levels in VASP, 4 runs (127 to 128 atoms): 65 to 90 s each on 16 vCPUs (AMD EPYC, Intel Xeon).", "r²SCAN optical spectrum in VASP, 4 runs (127 to 128 atoms): 205 to 312 s each on 16 vCPUs (AMD EPYC, Intel Xeon).", "r²SCAN response to a field in VASP, with no result, 2 runs: 51 to 56 s each on 16 vCPUs (AMD EPYC)."]}